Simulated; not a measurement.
{"series": "Core levels of the products of the adsorption of CO2 on the close-packed faces of bare metals", "what_changes": "the metal", "about": "These values are gathered from the members' own records, and the series may have further members that aren't given here. A pair of members is compared in the methods that have both. The methods disagree on it if two put it in opposite orders, each by more than any stated margin, and it's otherwise too close to tell if one is within that margin. Signs are counted likewise. A percentage is null where the mean size is within the margin. Agreement between methods doesn't show that they're right.", "quantities": [{"quantity": "O 1s binding energy from the Fermi level, in eV", "methods_and_checks": ["Plane-wave PAW DFT in VASP 6.6.1, as the difference of total energies with and without a core hole, corrected on a surface for the hole's periodic images. Each functional takes the same structure, which r²SCAN+rVV10 in our DFT code relaxed, mostly from a learned potential's proposal. Each element's binding energies are tied to one measured line, so the functionals' agreement on their size shows little, and it's their changes between members that test them. The runs have a frozen core, and on our test molecules r²SCAN's 2p shifts of Al, Si, P and S were on average 6 to 7% larger than all-electron PySCF's, by up to 0.6 eV, and some metals' were off by as large a share or more. A small shift whose initial- and final-state parts nearly cancel can be off by a larger one. A member with unlike atoms of an element gives the sort that its note names. Unless the quantity names an element, that atom can be of another element from one member to the next, as the one that binds comes first. Outside metals each face has its own zero, its vacuum level, so a change of binding energy between faces includes that of their potentials, and spectra wouldn't show it as it stands. Members can differ in their site and coverage, and their own records have the known errors."], "members": [{"member": "bare Al(111)", "note": "1s of O, bonded to 3 Al of the surface; its sort is unchecked against measurements", "r²SCAN": 530.89, "RPBE": 530.82, "PBEsol": 531.03}, {"member": "bare Mo(110)", "note": "1s of O, bonded to 3 Mo of the surface", "r²SCAN": 530.27, "RPBE": 530.34, "PBEsol": 530.54}, {"member": "bare Ta(110)", "note": "1s of O, bonded to 3 Ta of the surface", "r²SCAN": 530.4, "RPBE": 530.44, "PBEsol": 530.62}, {"member": "bare W(110)", "note": "1s of O, bonded to 3 W of the surface; its sort is unchecked against measurements", "r²SCAN": 530.58, "RPBE": 530.64, "PBEsol": 530.84}], "agreement": {"margin": 0.1, "all methods": {"on_each_member's_sign": {"agree": 4, "disagree": 0}, "on_each_pair's_order": {"agree": 5, "disagree": 0, "too_close_to_tell": 1}}, "RPBE against r²SCAN": {"on_each_member's_sign": {"agree": 4, "disagree": 0}, "on_each_pair's_order": {"agree": 5, "disagree": 0, "too_close_to_tell": 1}, "mean_difference": 0.025, "mean_absolute_difference_as_percent_of_the_mean_size": 0.0, "mean_absolute_difference_in_changes_between_members_as_percent_of_their_mean_size": 21.6}, "PBEsol against r²SCAN": {"on_each_member's_sign": {"agree": 4, "disagree": 0}, "on_each_pair's_order": {"agree": 5, "disagree": 0, "too_close_to_tell": 1}, "mean_difference": 0.222, "mean_absolute_difference_as_percent_of_the_mean_size": 0.0, "mean_absolute_difference_in_changes_between_members_as_percent_of_their_mean_size": 21.1}}}, {"quantity": "shift from free CO2's O bonded to C, in eV", "methods_and_checks": ["Plane-wave PAW DFT in VASP 6.6.1, as the difference of total energies with and without a core hole, corrected on a surface for the hole's periodic images. Each functional takes the same structure, which r²SCAN+rVV10 in our DFT code relaxed, mostly from a learned potential's proposal. Each element's binding energies are tied to one measured line, so the functionals' agreement on their size shows little, and it's their changes between members that test them. The runs have a frozen core, and on our test molecules r²SCAN's 2p shifts of Al, Si, P and S were on average 6 to 7% larger than all-electron PySCF's, by up to 0.6 eV, and some metals' were off by as large a share or more. A small shift whose initial- and final-state parts nearly cancel can be off by a larger one. A member with unlike atoms of an element gives the sort that its note names. Unless the quantity names an element, that atom can be of another element from one member to the next, as the one that binds comes first. Outside metals each face has its own zero, its vacuum level, so a change of binding energy between faces includes that of their potentials, and spectra wouldn't show it as it stands. Members can differ in their site and coverage, and their own records have the known errors."], "members": [{"member": "bare Al(111)", "note": "1s of O, bonded to 3 Al of the surface; counted from free CO2's O bonded to C; its sort is unchecked against measurements", "r²SCAN": -6.48, "RPBE": -6.47, "PBEsol": -6.29}, {"member": "bare Mo(110)", "note": "1s of O, bonded to 3 Mo of the surface; counted from free CO2's O bonded to C", "r²SCAN": -6.54, "RPBE": -6.47, "PBEsol": -6.14}, {"member": "bare Ta(110)", "note": "1s of O, bonded to 3 Ta of the surface; counted from free CO2's O bonded to C", "r²SCAN": -6.15, "RPBE": -6.16, "PBEsol": -5.92}, {"member": "bare W(110)", "note": "1s of O, bonded to 3 W of the surface; counted from free CO2's O bonded to C; its sort is unchecked against measurements", "r²SCAN": -5.95, "RPBE": -5.93, "PBEsol": -5.67}], "agreement": {"margin": 0.1, "all methods": {"on_each_member's_sign": {"agree": 4, "disagree": 0}, "on_each_pair's_order": {"agree": 5, "disagree": 0, "too_close_to_tell": 1}}, "RPBE against r²SCAN": {"on_each_member's_sign": {"agree": 4, "disagree": 0}, "on_each_pair's_order": {"agree": 5, "disagree": 0, "too_close_to_tell": 1}, "mean_difference": 0.0225, "mean_absolute_difference_as_percent_of_the_mean_size": 0.4, "mean_absolute_difference_in_changes_between_members_as_percent_of_their_mean_size": 11.9}, "PBEsol against r²SCAN": {"on_each_member's_sign": {"agree": 4, "disagree": 0}, "on_each_pair's_order": {"agree": 5, "disagree": 0, "too_close_to_tell": 1}, "mean_difference": 0.275, "mean_absolute_difference_as_percent_of_the_mean_size": 4.4, "mean_absolute_difference_in_changes_between_members_as_percent_of_their_mean_size": 32.4}}}, {"quantity": "C 1s binding energy from the Fermi level, in eV", "methods_and_checks": ["Plane-wave PAW DFT in VASP 6.6.1, as the difference of total energies with and without a core hole, corrected on a surface for the hole's periodic images. Each functional takes the same structure, which r²SCAN+rVV10 in our DFT code relaxed, mostly from a learned potential's proposal. Each element's binding energies are tied to one measured line, so the functionals' agreement on their size shows little, and it's their changes between members that test them. The runs have a frozen core, and on our test molecules r²SCAN's 2p shifts of Al, Si, P and S were on average 6 to 7% larger than all-electron PySCF's, by up to 0.6 eV, and some metals' were off by as large a share or more. A small shift whose initial- and final-state parts nearly cancel can be off by a larger one. A member with unlike atoms of an element gives the sort that its note names. Unless the quantity names an element, that atom can be of another element from one member to the next, as the one that binds comes first. Outside metals each face has its own zero, its vacuum level, so a change of binding energy between faces includes that of their potentials, and spectra wouldn't show it as it stands. Members can differ in their site and coverage, and their own records have the known errors."], "members": [{"member": "bare Al(111)", "note": "1s of C in CO, bonded to O, and to Al of the surface; its sort is unchecked against measurements", "r²SCAN": 285.82, "RPBE": 285.62, "PBEsol": 285.84}, {"member": "bare Mo(110)", "note": "1s of C in CO, bonded to O, and to 3 Mo of the surface", "r²SCAN": 284.71, "RPBE": 284.71, "PBEsol": 284.92}, {"member": "bare Ta(110)", "note": "1s of C in CO, bonded to O, and to 3 Ta of the surface", "r²SCAN": 283.84, "RPBE": 283.91, "PBEsol": 284.15}, {"member": "bare W(110)", "note": "1s of C in CO, bonded to O, and to 4 W of the surface; its sort is unchecked against measurements", "r²SCAN": 284.7, "RPBE": 284.7, "PBEsol": 284.92}], "agreement": {"margin": 0.1, "all methods": {"on_each_member's_sign": {"agree": 4, "disagree": 0}, "on_each_pair's_order": {"agree": 5, "disagree": 0, "too_close_to_tell": 1}}, "RPBE against r²SCAN": {"on_each_member's_sign": {"agree": 4, "disagree": 0}, "on_each_pair's_order": {"agree": 5, "disagree": 0, "too_close_to_tell": 1}, "mean_difference": -0.0325, "mean_absolute_difference_as_percent_of_the_mean_size": 0.0, "mean_absolute_difference_in_changes_between_members_as_percent_of_their_mean_size": 13.6}, "PBEsol against r²SCAN": {"on_each_member's_sign": {"agree": 4, "disagree": 0}, "on_each_pair's_order": {"agree": 5, "disagree": 0, "too_close_to_tell": 1}, "mean_difference": 0.19, "mean_absolute_difference_as_percent_of_the_mean_size": 0.1, "mean_absolute_difference_in_changes_between_members_as_percent_of_their_mean_size": 14.8}}}, {"quantity": "shift from free CO2's C bonded to 2 O, in eV", "methods_and_checks": ["Plane-wave PAW DFT in VASP 6.6.1, as the difference of total energies with and without a core hole, corrected on a surface for the hole's periodic images. Each functional takes the same structure, which r²SCAN+rVV10 in our DFT code relaxed, mostly from a learned potential's proposal. Each element's binding energies are tied to one measured line, so the functionals' agreement on their size shows little, and it's their changes between members that test them. The runs have a frozen core, and on our test molecules r²SCAN's 2p shifts of Al, Si, P and S were on average 6 to 7% larger than all-electron PySCF's, by up to 0.6 eV, and some metals' were off by as large a share or more. A small shift whose initial- and final-state parts nearly cancel can be off by a larger one. A member with unlike atoms of an element gives the sort that its note names. Unless the quantity names an element, that atom can be of another element from one member to the next, as the one that binds comes first. Outside metals each face has its own zero, its vacuum level, so a change of binding energy between faces includes that of their potentials, and spectra wouldn't show it as it stands. Members can differ in their site and coverage, and their own records have the known errors."], "members": [{"member": "bare Al(111)", "note": "1s of C in CO, bonded to O, and to Al of the surface; counted from free CO2's C bonded to 2 O; its sort is unchecked against measurements", "r²SCAN": -7.74, "RPBE": -7.57, "PBEsol": -7.43}, {"member": "bare Mo(110)", "note": "1s of C in CO, bonded to O, and to 3 Mo of the surface; counted from free CO2's C bonded to 2 O", "r²SCAN": -8.28, "RPBE": -8.01, "PBEsol": -7.71}, {"member": "bare Ta(110)", "note": "1s of C in CO, bonded to O, and to 3 Ta of the surface; counted from free CO2's C bonded to 2 O", "r²SCAN": -8.89, "RPBE": -8.59, "PBEsol": -8.35}, {"member": "bare W(110)", "note": "1s of C in CO, bonded to O, and to 4 W of the surface; counted from free CO2's C bonded to 2 O; its sort is unchecked against measurements", "r²SCAN": -8.01, "RPBE": -7.78, "PBEsol": -7.55}], "agreement": {"margin": 0.1, "all methods": {"on_each_member's_sign": {"agree": 4, "disagree": 0}, "on_each_pair's_order": {"agree": 6, "disagree": 0}}, "RPBE against r²SCAN": {"on_each_member's_sign": {"agree": 4, "disagree": 0}, "on_each_pair's_order": {"agree": 6, "disagree": 0}, "mean_difference": 0.242, "mean_absolute_difference_as_percent_of_the_mean_size": 2.9, "mean_absolute_difference_in_changes_between_members_as_percent_of_their_mean_size": 11.6}, "PBEsol against r²SCAN": {"on_each_member's_sign": {"agree": 4, "disagree": 0}, "on_each_pair's_order": {"agree": 6, "disagree": 0}, "mean_difference": 0.47, "mean_absolute_difference_as_percent_of_the_mean_size": 5.7, "mean_absolute_difference_in_changes_between_members_as_percent_of_their_mean_size": 23.1}}}, {"quantity": "shift from the substrate's own line, of a surface atom that the species has changed, in eV", "methods_and_checks": ["Plane-wave PAW DFT in VASP 6.6.1, as the difference of total energies with and without a core hole, corrected on a surface for the hole's periodic images. Each functional takes the same structure, which r²SCAN+rVV10 in our DFT code relaxed, mostly from a learned potential's proposal. Each element's binding energies are tied to one measured line, so the functionals' agreement on their size shows little, and it's their changes between members that test them. The runs have a frozen core, and on our test molecules r²SCAN's 2p shifts of Al, Si, P and S were on average 6 to 7% larger than all-electron PySCF's, by up to 0.6 eV, and some metals' were off by as large a share or more. A small shift whose initial- and final-state parts nearly cancel can be off by a larger one. A member with unlike atoms of an element gives the sort that its note names. Unless the quantity names an element, that atom can be of another element from one member to the next, as the one that binds comes first. Outside metals each face has its own zero, its vacuum level, so a change of binding energy between faces includes that of their potentials, and spectra wouldn't show it as it stands. Members can differ in their site and coverage, and their own records have the known errors."], "members": [{"member": "bare Al(111)", "note": "2p3/2 of surface Al bonded to 9 Al, and to O of the species; its sort is unchecked against measurements", "r²SCAN": 0.45, "RPBE": 0.46, "PBEsol": 0.46}, {"member": "bare Mo(110)", "note": "3d5/2 of surface Mo bonded to 10 Mo, and to C of the species", "r²SCAN": -0.13, "RPBE": -0.16, "PBEsol": -0.17}, {"member": "bare Ta(110)", "note": "4f7/2 of surface Ta bonded to 10 Ta, and to C and O of the species", "r²SCAN": 0.69, "RPBE": 0.64, "PBEsol": 0.64}, {"member": "bare W(110)", "note": "4f7/2 of surface W bonded to 10 W, and to C of the species; its sort is unchecked against measurements", "r²SCAN": -0.16, "RPBE": -0.16, "PBEsol": -0.16}], "agreement": {"margin": 0.1, "all methods": {"on_each_member's_sign": {"agree": 4, "disagree": 0}, "on_each_pair's_order": {"agree": 5, "disagree": 0, "too_close_to_tell": 1}}, "RPBE against r²SCAN": {"on_each_member's_sign": {"agree": 4, "disagree": 0}, "on_each_pair's_order": {"agree": 5, "disagree": 0, "too_close_to_tell": 1}, "mean_difference": -0.0175, "mean_absolute_difference_as_percent_of_the_mean_size": 6.3, "mean_absolute_difference_in_changes_between_members_as_percent_of_their_mean_size": 6.7}, "PBEsol against r²SCAN": {"on_each_member's_sign": {"agree": 4, "disagree": 0}, "on_each_pair's_order": {"agree": 5, "disagree": 0, "too_close_to_tell": 1}, "mean_difference": -0.02, "mean_absolute_difference_as_percent_of_the_mean_size": 7.0, "mean_absolute_difference_in_changes_between_members_as_percent_of_their_mean_size": 7.0}}}]}